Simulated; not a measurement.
{"subject": "Diffusion of one Mo adatom on Al(111) under 3% of biaxial tension", "series": ["Adatoms on Al(111) under 3% of biaxial tension, in which the adatom changes", "Mo adatoms on Al(111), under strain, in which the biaxial strain changes"], "substrate": "The cell has Al₆₄ and one adatom, in 11.62 × 11.62 Å at 60°, and is 22.4 Å high. It was cut from the fcc crystal (a = 3.990 Å in r²SCAN+rVV10), with close-packed rows along x, and its lowest 32 atoms are held. The clean slab was relaxed in each semilocal method, also from one random shake, which found nothing lower by over 0.02 eV. No other reconstruction was tried, whatever the real face does.", "method": {"r²SCAN+rVV10": "Plane-wave PAW in our DFT code, with a cutoff of 450 eV (the middle of a smooth one), 3 × 3 k-points centred on Γ, Gaussian smearing of 0.15 eV extrapolated to zero, and a dipole correction. Spin is collinear, with a free moment. Each site and saddle is converged to 0.03 eV/Å on DFT's own forces, and each saddle's DFT curvature along its path is negative or nearly zero, unless a doubt says otherwise. Forces had an SCF tolerance of 1e-6 eV an atom, which is looser than the default. Each energy had the default, and the program's search for lower electronic states.", "PBEsol": "Converged in the same way at its own lattice constant (+0.6%), with a cutoff of 420 eV. r²SCAN+rVV10's points didn't give its barriers, so it had a search of its own, from those paths.", "RPBE": "Converged in the same way at its own lattice constant (+1.9%), with a cutoff of 420 eV. Its points began at r²SCAN+rVV10's, and it had no search of its own for other sites or paths.", "search": "The learned potential PET-MAD-S v1.6.0 and then PET-OMat-S v1.0.0, corrected to this case's 31 r²SCAN+rVV10 points, proposed the structures. From 6 unlike places it found 3 sites and traced 4 paths between sites, and 3 exchanges with one surface atom, of which DFT followed the lowest if it came within about 0.6 eV of the hops. Every energy here is DFT's, but which sites a saddle joins, and the stability of each point in other directions, rest on that corrected potential.", "left_out": "The energies have no zero-point or thermal part, and no spin–orbit coupling. The cell is neutral, and the surface has no defects but those named."}, "known_errors": ["No measurement on a strained, capped, alloyed or partly covered metal was compared. Against 87 measured barriers on flat faces, mostly of metals, r²SCAN+rVV10's median error is 26% (0.08 eV), more often too high than too low, which misses our mark of 20%. Between cases that share an adatom or a substrate and differ by over 0.1 eV, it has the right order in 169 of 186 pairs, with a mean error of 47% of the mean difference. The measurements have errors too, and those of different laboratories sometimes differ severalfold. On the 67 that all three have, the median errors are 25% in r²SCAN+rVV10, 26% in PBEsol and 19% in RPBE.", "Against 26 measured adsorption energies of metal atoms, nearly all on metals, r²SCAN+rVV10's median error is 26% (0.53 eV; always guessing the measured median gives 15%), and it binds too strongly in 21. That misses our mark of 10%.", "A harder search from other starts, begun on another potential, was made for 24 random cases of this sort. It changed none of 31 barriers by over 0.03 eV, and 2 more had a value in only one of the searches. Rearranged structures are only met by chance, and it met one over 0.1 eV below the usual search's lowest in 1 of those cases. In one its lowest site was 1.6 eV (20%) higher.", "In 15 random cases on flat metals, two more layers with a finer k-mesh and more vacuum changed barriers by a mean of 0.01 eV (2% of their mean size) and at most 0.03 eV, and adsorption energies by a mean of 0.04 eV (1% or less of their mean size) and at most 0.14 eV. In 1 case the larger cell gave no barrier. In one more the two cells' lowest sites were unlike structures, 2.8 eV apart.", "In 11 random cases on flat metals, a wider cell changed barriers by a mean of 0.01 eV (3% of their mean size) and at most 0.07 eV, and adsorption energies by a mean of 0.04 eV (1% of their mean size) and at most 0.11 eV. In one more the two cells' lowest sites were unlike structures, 1.1 eV apart."], "meanings": "An adsorption energy is from the clean slab and the free atom, and is negative where the atom binds. A barrier for hopping is the highest saddle on the lowest route that was found from the adatom's lowest site to a copy of it, less that site's energy. A structure counts as rearranged, and not as a site, if an atom of the slab has left its place, or if the adatom lies over 2 Å below where it would touch the slab from above (by covalent radii). In an exchange the adatom takes a surface atom's place, and that atom becomes the adatom. Its barrier also counts from the lowest site.", "energies_eV": {"barrier for hopping, in the easiest direction": {"r²SCAN+rVV10": 0.289, "PBEsol": 0.687, "RPBE": 0.689}, "barrier for exchange with a surface atom": {"r²SCAN+rVV10": 0.165, "PBEsol": 0.124, "RPBE": 0.106}, "adsorption energy": {"r²SCAN+rVV10": -2.879, "PBEsol": -4.229, "RPBE": -3.197}, "energy after an exchange, from the adatom's lowest site": {"r²SCAN+rVV10": -2.084}}, "agreement_between_methods": ["The barrier for hopping spans 0.400 eV among these 3 methods, or 72% of their mean size.", "The adsorption energy spans 1.350 eV among these 3 methods, or 39% of their mean size.", "Of the easiest hop and exchange, exchange is lower in r²SCAN+rVV10, PBEsol and RPBE.", "They agree on the sign of each energy that more than one of them gives."], "second_code": "r²SCAN+rVV10 single points in VASP, on our DFT code's structures in that functional, at 600 eV and with its own PAW datasets, put the barrier for hopping in the easiest direction at 0.290 eV. That is +0.001 eV (+0%) from our DFT code's, and VASP's largest force on a free atom is 0.03 eV/Å.", "rates_per_second": {"about": "At 25, 100, 250 and 400 °C, for crossing one copy of that saddle from the site that its barrier counts from, by transition-state theory with no tunnelling or recrossing. Every method takes r²SCAN+rVV10's prefactors, which treat the adatom alone, on a held slab, as a quantum harmonic oscillator. The prefactors haven't been checked against measurements, and an error of 0.1 eV in a barrier changes a rate 49-fold at 25 °C and 5.6-fold at 400 °C.", "hopping, in the easiest direction": {"prefactor": "1.0e13, 1.0e13, 1.0e13, 1.0e13 (from vibrations of 4.3, 4.7 and 5.8 THz at the site, and 2.9 and 4.0 THz across the saddle)", "r²SCAN+rVV10": "1.4e8, 1.3e9, 1.7e10, 6.9e10", "PBEsol": "2.6e1, 5.4e3, 2.4e6, 7.2e7", "RPBE": "2.4e1, 5.1e3, 2.3e6, 7.0e7", "fastest_over_slowest": "5.8e6, 2.5e5, 7.1e3, 9.9e2"}, "exchange with a surface atom": {"prefactor": "1.0e13, 1.0e13, 1.0e13, 1.0e13 (assumed to be that for hopping in the easiest direction, so these rates may be tenfold off or more)", "note": "The barrier is under 3 kT from 250 °C in PBEsol and RPBE, and from 400 °C in r²SCAN+rVV10. The motion is then no longer by separate hops, and the rate is only a scale.", "r²SCAN+rVV10": "1.7e10, 6.1e10, 2.6e11, 5.9e11", "PBEsol": "8.4e10, 2.2e11, 6.5e11, 1.2e12", "RPBE": "1.7e11, 3.8e11, 9.7e11, 1.6e12", "fastest_over_slowest": "9.9, 6.3, 3.7, 2.8"}}, "routes_in_r²SCAN+rVV10": {"barrier for hopping, in the easiest direction": "Routes of this height span the whole plane. On the corrected potential one of them has 3 moves, of 0.7, 1.9 and 0.7 Å, and advances by (-2.9, 0.0) Å.", "barrier for exchange with a surface atom": "On the corrected potential the Al atom that is pushed out ends 2.0 Å from where the adatom was."}, "sites_and_saddles_in_r²SCAN+rVV10": {"lowest site": {"nearest_neighbours_A": "1 Al at 2.42, 2 Al at 2.48, 1 Al at 2.77", "height_over_the_clean_slab's_outermost_atom_A": 1.17, "most_displaced_atom_of_the_slab": "Al, by 0.76 Å", "adatom's_Hirshfeld_moment_muB": 1.43, "cell's_moment_muB": 1.7, "change_in_the_work_function_eV": -0.15, "atoms_around_the_adatom_A": "Mo 0.00 0.00 0.00; Al 1.81 1.04 -1.22; Al -2.17 0.69 -1.00; Al -0.49 -2.22 -1.00; Al -0.19 -0.11 -2.76; Al -0.31 2.73 -1.00; Al 2.22 -1.64 -1.00; Al -3.35 -1.93 -1.17"}, "saddle of the hop": {"energy_over_the_lowest_site_eV": 0.289, "place": "an fcc hollow (above no atom of the second layer)", "nearest_neighbours_A": "1 Al at 2.58, 1 Al at 2.59, 1 Al at 2.62", "height_over_the_clean_slab's_outermost_atom_A": 1.92, "most_displaced_atom_of_the_slab": "Al, by 0.13 Å", "adatom's_Bader_charge_e": -1.0, "adatom's_Hirshfeld_moment_muB": 3.41, "cell's_moment_muB": 3.44, "change_in_the_work_function_eV": -0.32, "adatom's_rough_share_of_the_motion_along_the_path": 0.57, "atoms_around_the_adatom_A": "Mo 0.00 0.00 0.00; Al 1.45 -0.98 -1.90; Al -0.13 1.74 -1.90; Al -1.61 -0.92 -1.85; Al 2.77 1.60 -1.86; Al -0.11 -3.43 -1.90; Al -3.03 1.63 -1.90"}, "saddle of the exchange": {"energy_over_the_lowest_site_eV": 0.165, "nearest_neighbours_A": "1 Al at 2.43, 2 Al at 2.49, 1 Al at 2.65, 1 Al at 2.88, 1 Al at 2.89", "height_over_the_clean_slab's_outermost_atom_A": 1.22, "most_displaced_atom_of_the_slab": "Al, by 1.19 Å, with its neighbours 1 Mo at 2.43, 2 Al at 2.53 Å", "adatom's_Hirshfeld_moment_muB": 1.27, "cell's_moment_muB": 1.5, "change_in_the_work_function_eV": -0.08, "adatom's_rough_share_of_the_motion_along_the_path": 0.0, "atoms_around_the_adatom_A": "Mo 0.00 0.00 0.00; Al -2.07 1.19 -0.42; Al 2.07 0.84 -1.10; Al 0.31 -2.21 -1.10; Al -0.10 0.06 -2.65; Al 0.09 2.69 -1.02; Al -2.29 -1.44 -1.03; Al 3.11 -1.80 -1.20"}, "end of the exchange": {"energy_over_the_lowest_site_eV": -2.084, "nearest_neighbours_A": "1 Al at 2.51, 2 Al at 2.52, 2 Al at 2.53, 2 Al at 2.73, 1 Al at 2.82, 1 Al at 2.83", "height_over_the_clean_slab's_outermost_atom_A": -0.39, "most_displaced_atom_of_the_slab": "Al, by 1.51 Å, with its neighbours 1 Mo at 2.51, 2 Al at 2.59 Å", "adatom's_Hirshfeld_moment_muB": 0.0, "change_in_the_work_function_eV": 0.0, "atoms_around_the_adatom_A": "Mo 0.00 0.00 0.00; Al -1.71 -0.99 1.55; Al 2.38 -0.51 0.65; Al 0.75 2.32 0.65; Al -0.92 1.29 -1.98; Al 0.65 -1.44 -1.98; Al -2.12 1.67 0.40; Al 0.39 -2.67 0.40; Al 1.94 1.12 -1.71; Al -2.09 -1.21 -1.47; Al 0.58 0.33 -4.08; Al -2.52 -3.23 0.54; Al -4.06 -0.57 0.54"}, "other site 1": {"energy_over_the_lowest_site_eV": 0.132, "place": "0.2 Å from a bridge", "nearest_neighbours_A": "2 Al at 2.48, 1 Al at 2.65, 1 Al at 2.78", "height_over_the_clean_slab's_outermost_atom_A": 1.66, "most_displaced_atom_of_the_slab": "Al, by 0.43 Å", "adatom's_Bader_charge_e": -1.46, "adatom's_Hirshfeld_moment_muB": 2.38, "cell's_moment_muB": 2.52, "change_in_the_work_function_eV": -0.27, "atoms_around_the_adatom_A": "Mo 0.00 0.00 0.00; Al -1.11 1.44 -1.69; Al 0.69 -1.68 -1.69; Al 1.90 1.10 -1.49; Al -2.08 -1.20 -1.40; Al 0.50 0.29 -3.84; Al 3.54 -1.41 -1.66; Al 0.55 3.77 -1.66"}}, "in_the_other_searches": {"PBEsol": {"lowest site": {"nearest_neighbours_A": "1 Al at 2.41, 2 Al at 2.47, 1 Al at 2.70, 2 Al at 2.75", "size_of_the_adatom's_moment_muB": 0.0}, "saddle of the easiest hop": {"place": "0.5 Å from a bridge", "nearest_neighbours_A": "1 Al at 2.39, 1 Al at 2.49, 1 Al at 2.55, 1 Al at 2.70", "size_of_the_adatom's_moment_muB": 0.31}}}, "clean_surface": {"work_function_eV": {"r²SCAN+rVV10": 4.02, "PBEsol": 3.98, "RPBE": 3.85}}, "free_atom": {"moment_muB": {"r²SCAN+rVV10": 6.0, "PBEsol": 6.0, "RPBE": 6.0}}, "notes_on_the_results": {"doubts": ["The methods give the adatom unlike spins at its lowest site, with 1.4 μB in r²SCAN+rVV10, 0.0 μB in PBEsol and 0.0 μB in RPBE."]}, "run_times": ["r²SCAN+rVV10 relaxation of a bulk metal in our DFT code (1 atoms): 7 s on 8 vCPUs (AMD EPYC).", "r²SCAN+rVV10 relaxation of a clean slab in our DFT code (64 atoms): 92 s on 16 vCPUs (AMD EPYC).", "search for sites and paths on the learned potential PET-MAD-S v1.6.0 (65 atoms): 274 s on 8 vCPUs (AMD EPYC).", "r²SCAN+rVV10 single points that steer the search in our DFT code, 5 runs (65 atoms): 11 to 12 s each on one H100.", "search for sites and paths on the learned potential PET-OMat-S v1.0.0, corrected to the DFT points so far, 9 runs (65 atoms): 154 to 447 s each on 8 vCPUs (AMD EPYC, Intel Xeon).", "r²SCAN+rVV10 points that settle a minimum, and its search for lower states, in our DFT code, 4 runs (65 atoms): 26 to 52 s each on one H100.", "r²SCAN+rVV10 points that settle a saddle, and its search for lower states, in our DFT code, 4 runs (65 atoms): 25 to 29 s each on one H100.", "r²SCAN+rVV10 single point of a clean slab, with the search for lower states, in our DFT code (64 atoms): 151 s on 16 vCPUs (AMD EPYC 9755).", "r²SCAN+rVV10 states of a free atom in our DFT code (1 atoms): 25 s on 8 vCPUs (AMD EPYC).", "r²SCAN+rVV10 single points for the adatom's vibrations in our DFT code, 2 runs (65 atoms): 20 to 36 s each on one H100.", "PBEsol relaxation of a bulk metal in our DFT code (1 atoms): 5 s on 8 vCPUs (AMD EPYC).", "PBEsol relaxation of a clean slab in our DFT code, 2 runs (64 atoms): 7 to 57 s each on 16 vCPUs (AMD EPYC).", "PBEsol single point of a clean slab, with the search for lower states, in our DFT code (64 atoms): 96 s on 16 vCPUs (Intel Xeon 6975P-C).", "PBEsol states of a free atom in our DFT code (1 atoms): 10 s on 8 vCPUs (AMD EPYC).", "PBEsol points that settle a saddle, and its search for lower states, in our DFT code, 4 runs (65 atoms): 26 to 34 s each on one H100.", "PBEsol points that settle a minimum, and its search for lower states, in our DFT code, 4 runs (65 atoms): 20 to 41 s each on one H100.", "PBEsol single points that steer the search in our DFT code (65 atoms): 10 s on one H100.", "RPBE relaxation of a bulk metal in our DFT code (1 atoms): 6 s on 8 vCPUs (AMD EPYC).", "RPBE relaxation of a clean slab in our DFT code, 2 runs (64 atoms): 11 to 60 s each on 16 vCPUs (AMD EPYC, Intel Xeon).", "RPBE single point of a clean slab, with the search for lower states, in our DFT code (64 atoms): 108 s on 16 vCPUs (AMD EPYC 9755).", "RPBE states of a free atom in our DFT code (1 atoms): 9 s on 8 vCPUs (AMD EPYC).", "RPBE points that settle a saddle, and its search for lower states, in our DFT code, 3 runs (65 atoms): 26 to 29 s each on one H100.", "RPBE points that settle a minimum, and its search for lower states, in our DFT code, 2 runs (65 atoms): 28 to 42 s each on one H100."]}